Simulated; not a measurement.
{"formula": "Ir3Ge7", "space_group": "Im-3m", "property": "electron–phonon coupling and superconductivity", "method": {"name": "An attempt at harmonic phonons and their coupling to the electrons by linear response in r²SCAN, without spin–orbit coupling, and then at the isotropic Eliashberg equations, with an assumed μ* of 0.13, the conventional value (arXiv:cond-mat/9604124), which we take at the phonons' root mean square energy", "program": "dft"}, "notes": ["The DFT code relaxed the crystal again in r²SCAN, where its volume is the same. Linear response gave its harmonic phonons and their coupling to the electrons, on a mesh that stands for a supercell 15 Å wide. The electrons' smearing of 0.4 eV, with which the phonons were calculated, can hide a weak charge-density wave. For the sums over the Fermi surface, the phonons and their coupling were interpolated onto a much denser mesh.", "Spin–orbit coupling is left out, which may matter with Ir."], "caution": "Some of these results are doubtful; see the notes after them.", "values": {"electron_phonon_coupling_lambda": null, "superconducting_temperature_K": null}, "structure": {"cell": {"a": 8.704}, "sites": [["Ir", "12e", 0.3398, 0, 0], ["Ge", "12d", 0.25, 0, 0.5], ["Ge", "16f", 0.1673, 0.1673, 0.1673]], "relaxed_in": "r²SCAN", "starting_structure": "a calculated one from the Materials Project"}, "ground_state": {"method": "r²SCAN", "program": "dft", "energy_above_hull_meV_per_atom": 10, "magnetic_order": "none"}, "notes_on_the_results": {"notes": ["No value is given. It is a semimetal or a poor metal, with a plasma energy of 1.2 eV in r²SCAN, whose few carriers depend too much on the functional and the mesh.", "The run's numbers follow all the same. They may be far off.", "Coupling: λ = 0.05, with 0.07 states per eV per atom at r²SCAN's Fermi level. The phonons that couple have a logarithmic mean of 19.1 meV and a root mean square of 22.5 meV, so λ⟨ω²⟩ = 24 meV². That product goes inversely as the mass of the atoms that move, so it weighs light atoms most, and compares the strength of scattering only between crystals of like masses. The highest phonon is 35.0 meV.", "Phonons under 20.0 meV give half of λ. By wavevector, the 28% of the zone that couples most strongly gives half. The three lowest of the 60 branches give 9%. By the atoms that move, Ir gives 0.01 and Ge gives 0.03.", "Transition: the isotropic Eliashberg equations give none down to 0.1 K with an assumed repulsion of μ* = 0.13, or even 0.10.", "The coupling makes the electrons 1 + λ = 1.05 times as heavy, and with that their heat capacity over the temperature is γ = 1.61 mJ/(mol K²) per formula unit. The bands alone give a plasma energy of E = 1.2 eV and a Fermi speed of v = 0.38 × 10⁶ m/s, in the mean over directions. With no isotropic transition, no gap, penetration depth or coherence length is given.", "With an eighth of the points on the mesh for the Fermi surface, λ comes out 16% higher. The density of states on the mesh for the Fermi surface is 21% below the converged one, so λ is probably about as much too low. The figure that is given for the states at the Fermi level is the converged one, and not the mesh's. The phonons' own mesh wasn't refined.", "The remaining notes are on the crystal's structure and ground state.", "Spin–orbit coupling takes the ground state's density of states at the Fermi level from 0.07 to 0.13 per eV per atom."], "on_the_method": {"known_error": "In our tests on 39 superconductors it gave 0.3 to 5.5 times the measured transition temperature, and typically 1.3 times, on 20 its λ was typically 1.5 times the value inferred from experiment, and a few metals that hardly superconduct, or don't, got transitions of up to 12 K. Those runs had passed the checks that this one failed."}}, "run_times": {"this_property": ["r²SCAN single point, 2 runs (20 atoms): 11 s (3×3×3 k-mesh) and 26 s (7×7×7 k-mesh) on 4 vCPUs (AMD EPYC).", "r²SCAN relaxation (20 atoms, 5×5×5 k-mesh, 2 steps): 7 s on 16 vCPUs (AMD EPYC).", "r²SCAN DFPT electron–phonon coupling with its ground state, Boltzmann resistivity and Eliashberg equations (20 atoms, 4×4×4 k-mesh, 2×2×2 q-mesh, 12×12×12 fine k- and q-mesh): 2.2 h on 60 vCPUs (Intel Xeon).", "Together these used 131 vCPU-hours."]}}